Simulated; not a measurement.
{"formula": "Zr2CuGa2", "space_group": "P4/mbm", "property": "electric field gradients and quadrupole couplings", "method": {"name": "r²SCAN", "program": "dft", "known_error": "In our tests on 74 crystals, 83 quadrupole couplings of various elements lay typically 10% from the measured ones, and within 25% four times in five, though small ones can be far off."}, "notes": ["The gradients are for atoms at rest. Vzz is the tensor's principal value of largest size. A coupling is the size of eQVzz/h, for the isotope's tabulated quadrupole moment Q (Stone, IAEA, INDC(NDS)-0833, 2021)."], "caution": "Some of these results are doubtful; see the notes after them.", "structure": {"cell": {"a": 6.453, "c": 4.223}, "sites": [["Zr", "4g", 0.1682, 0.6682, 0], ["Cu", "2b", 0, 0, 0.5], ["Ga", "4h", 0.3615, 0.8615, 0.5]], "relaxed_in": "r²SCAN", "starting_structure": "a calculated one from the Alexandria database"}, "values": {"sites": {"Zr": {"Vzz_1e21_V_per_m2": -7.33, "asymmetry": 0.15, "isotope": "91Zr", "quadrupole_coupling_size_MHz": 31.2, "highest_NQR_line_MHz": 9.31}, "Cu": {"Vzz_1e21_V_per_m2": -2.28, "asymmetry": 0.0, "Vzz_axis": "along c", "isotope": "63Cu", "quadrupole_coupling_size_MHz": 12.1, "highest_NQR_line_MHz": 6.06}, "Ga": {"Vzz_1e21_V_per_m2": -6.2, "asymmetry": 0.14, "isotope": "69Ga", "quadrupole_coupling_size_MHz": 25.6, "highest_NQR_line_MHz": 12.9}}}, "ground_state": {"method": "r²SCAN", "program": "dft", "energy_above_hull_meV_per_atom": 70, "magnetic_order": "none"}, "notes_on_the_results": {"notes": ["By Löwdin's projections, Cu's d orbitals hold 9.65 electrons, and dxy + dx²−y² − (dxz + dyz)/2 − dz² is −0.07, with z along the axis of Vzz. These counts move charge from anions to cations, so they compare only between sites with like neighbours, and to about 0.03 electron. A positive imbalance makes Vzz more positive, but uneven p orbitals, which aren't counted, often outweigh it.", "At Zr and Ga, a coarser mesh of k-points may change the gradient by up to a quarter, or by 0.04 × 10²¹ V/m² where it is small.", "The remaining notes are on the crystal's structure and ground state.", "Another structure of this formula, one from Alexandria in space group C2/m, lies 64 meV per atom below the crystal."]}, "run_times": {"this_property": ["r²SCAN single point with electric field gradients (10 atoms, 2,268 k-points): 30 s on 16 vCPUs (Intel Xeon).", "r²SCAN single point with electric field gradients (10 atoms, 1,000 k-points): 55 s on 4 vCPUs (Intel Xeon).", "r²SCAN single point (10 atoms, 504 k-points): 70 s on 4 vCPUs (Intel Xeon).", "Together these used 16 vCPU-minutes."]}}